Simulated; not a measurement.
{"formula": "KLiAg2I4", "space_group": "I222", "property": "spin–orbit splittings at the band edges", "method": {"name": "r²SCAN with spin–orbit coupling", "program": "dft", "known_error": "In our tests on 11 semiconductors with no atom heavier than tellurium, r²SCAN's split-off energies were typically 5% under the measured ones (in Carrier and Wei, arXiv:cond-mat/0403409), while its gaps are usually too narrow, and its spin splittings have had only one test against measurement (Sakano et al., arXiv:1205.3005)."}, "notes": ["The bands, and so the gap, were made self-consistent with spin–orbit coupling, with no atom moved.", "Coordinates of k are in the reciprocal axes of the conventional cell.", "The remaining notes are on the crystal's structure and ground state.", "r²SCAN+rVV10 puts Cu's and Ag's filled d levels too high, so such a compound's gap is typically 1 to 2 eV too narrow, and can close."], "structure": {"cell": {"a": 7.641, "b": 8.124, "c": 8.707}, "sites": [["K", "2a", 0, 0, 0], ["Li", "2c", 0, 0, 0.5], ["Ag", "4j", 0, 0.5, 0.1667], ["I", "8k", 0.2164, 0.2016, 0.3348]], "relaxed_in": "r²SCAN+rVV10", "starting_structure": "a calculated one from the Alexandria database"}, "values": {"r²SCAN_gap_without_the_coupling_eV": 1.75, "r²SCAN_gap_with_the_coupling_eV": 1.7, "valence_top_at": "zone-boundary point k = (0, 0, 1)", "conduction_bottom_at": "Γ", "valence_spin_splitting_meV": 0, "valence_spin_splitting_coefficient_α_eV_Å": 0.12, "conduction_spin_splitting_meV": 0, "conduction_spin_splitting_coefficient_α_eV_Å": 0.09}, "ground_state": {"method": "r²SCAN+rVV10", "program": "dft", "energy_above_hull_meV_per_atom": 34, "magnetic_order": "none"}, "notes_on_the_results": {"notes": ["Without the coupling, neither edge is a threefold level that lies clear of the other bands, so no split-off energy is given.", "Spins at the valence edge: the band's two branches lie within 1 meV of each other. Near the zone-boundary point k = (0, 0, 1) they part by 2αk, with a linear coefficient α of 0.12 eV Å along [0 1 0], 0.10 along [1 0 0], and next to nothing at right angles to both. The spins turn the opposite way to k as k goes round the point, in Dresselhaus's pattern. Their component along any one axis makes up at most 61% of their squared length, with each direction of k weighted by its splitting squared. Rashba's pattern makes up 0% of the spins' squared length, with the same weights.", "Spins at the conduction edge: the band's two branches lie within 1 meV of each other. Near Γ they part by 2αk, with a linear coefficient α of 0.09 eV Å along [1 0 0], under 0.05 along [0 0 1], and next to nothing at right angles to both. The spins point towards the point or away from it, in a radial pattern, one way where k lies along [0 0 1] and the other way where it lies across that. Their component along any one axis makes up at most 76% of their squared length, with each direction of k weighted by its splitting squared. Rashba's pattern makes up 0% of the spins' squared length, with the same weights."]}, "run_times": {"this_property": ["r²SCAN single point, 2 runs (8 atoms): 10 s (32 k-points) and 23 s (192 k-points) on 4 vCPUs (Intel Xeon).", "r²SCAN single point with band energies, 2 runs (8 atoms, 32 k-points): 12 s (bands at 54 k-points) and 12 s (bands at 15 k-points) on 4 vCPUs.", "r²SCAN+SOC single point with band energies (8 atoms, 32 k-points, with a search for the band edges over many further k-points): 26 s on 16 vCPUs (Intel Xeon).", "Together these used 11 vCPU-minutes."]}}